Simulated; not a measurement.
{"formula": "Eu3S4", "space_group": "I-43d", "property": "relaxed structure and ground state", "method": {"name": "PBEsol", "program": "dft", "in_general": "The crystal is relaxed with density functional theory in a plane-wave PAW code, using PBEsol, a GGA functional, with spin. DFT starts from a learned potential's guess (PET-MAD or PET-OMat) where that lies near the starting structure, and from the starting structure too where the guess goes far. A few collinear magnetic orders are tried wherever a moment survives, and the relaxation keeps the starting symmetry unless such an order lowers it. All this is at 0 K, for perfectly ordered crystals, without zero-point energy, spin–orbit coupling, a Hubbard U or long-range dispersion forces.", "caveats": ["PBEsol puts Eu's filled 4f levels too high, which narrows the gap of a compound of divalent Eu or closes it, and its volume can be 10% too small.", "The ground state's runs didn't search the filling of the open d or f shell, so a state of lower energy, perhaps with a gap, may have been missed."]}, "notes": ["PBEsol puts Eu's filled 4f levels too high, which narrows the gap of a compound of divalent Eu or closes it, and its volume can be 10% too small."], "caution": "Some of these results are doubtful; see the notes after them.", "values": {"volume_Å3_per_atom": 21.16, "density_g_per_cm3": 6.55, "formation_energy_eV_per_atom": -2.057, "band_gap_eV": 0.0, "magnetic_order": "ferromagnetic", "net_spin_moment_μB_per_formula_unit": 19.0, "largest_atomic_spin_moment_μB": 6.41}, "structure": {"cell": {"a": 8.4}, "sites": [["Eu", "12a", 0.375, 0, 0.25], ["S", "16c", 0.0744, 0.0744, 0.0744]], "relaxed_in": "PBEsol", "starting_structure": "a measured one from the Crystallography Open Database", "before_relaxation": {"space_group": "I-43d", "cell": {"a": 8.527}, "sites": [["Eu", "12a", 0.375, 0, 0.25], ["S", "16c", 0.0721, 0.0721, 0.0721]]}}, "measured": ["Measured at an unlisted temperature: a = 8.527 Å (Palazzi and Jaulmes, Materials Research Bulletin 13, 1153, 1978; COD 1525042). The relaxed volume is 4.4% smaller. In the measured cell, the relaxed fractional coordinates put every atom within 0.04 Å of its measured place."], "notes_on_the_results": {"notes": ["Relaxed Eu₃S₄: space group I-43d, 14 atoms in the primitive cell, 21.16 Å³ per atom, 6.55 g/cm³", "Neighbours: Eu has 8 S (4 at 2.83 and 4 at 2.99 Å). S has 6 Eu (3 at 2.83 and 3 at 2.99 Å). The shortest Eu–Eu distance is 3.93 Å.", "Formation energy: −2.057 eV per atom, from bcc Eu (space group Im-3m, antiferromagnetic in PBEsol) and orthorhombic S₈ (space group Fddd).", "Magnetism: ferromagnetic, with a net moment of 19.00 μB per formula unit (μ₀M = 1.495 T). The pairs that S bridges at over 140° are Eu–S–Eu at 5.75 Å (163°). The moments within atomic spheres, whose radii are about 0.4 of each atom's shortest bond and so grow with it, are Eu 6.41, S −0.16 μB.", "This is the lowest state found from 13 collinear starts. On the structure relaxed from parallel spins, rougher runs with fewer k-points give the states these energies in meV per Eu, by the share of Eu–Eu pairs that are opposed: parallel, 0; half at 3.93 Å, half at 4.70 Å and half at 5.75 Å, +60; 2/3 at 3.93 Å, none at 4.70 Å and 2/3 at 5.75 Å, +61; half at 3.93 Å, all at 4.70 Å and half at 5.75 Å, +62. With each relaxed and with the full k-points, the best other state lies 59 meV per Eu higher. The list leaves out further states, from +65 up.", "Band gap (PBEsol): none, as the valence and conduction bands overlap, by at least 0.11 eV. The density of states at the Fermi level, averaged over about 0.1 eV, is 1.43 per eV per atom. Its spin polarisation is 100%, in favour of the majority spin. It is a half-metal: the minority spin has a gap of 2.58 eV, with the Fermi level 0.57 eV above the gap's lower edge. But PBEsol puts europium's filled 4f states too high, which often closes a gap, and makes what is said of the two spins unreliable. The electrons here nearly fill whole bands, so the real crystal may well be a semiconductor."], "on_the_method": {"caveats": ["The density of states at the Fermi level, averaged over about 0.1 eV, is 1.43 per eV per atom. Its spin polarisation is 100%, in favour of the majority spin. It is a half-metal: the minority spin has a gap of 2.58 eV, with the Fermi level 0.57 eV above the gap's lower edge. But PBEsol puts europium's filled 4f states too high, which often closes a gap, and makes what is said of the two spins unreliable."]}}, "run_times": {"this_calculation": ["PBEsol single point, 12 runs (14 atoms, spin-polarised): from 6 s (3×3×3 k-mesh) to 23 s (7×7×7 k-mesh) on 4 vCPUs (AMD EPYC), summing to 2.5 min.", "PBEsol single point, 7 runs (spin-polarised): from 8 s (14 atoms, 4×4×4 k-mesh, light settings) to 1.7 min (28 atoms, 150 k-points) on 16 vCPUs, summing to 4.5 min.", "PBEsol relaxation, 2 runs (5×5×5 k-mesh, spin-polarised): 8 s (14 atoms, 6 steps) and 54 s (28 atoms, 4 steps) on 16 vCPUs (AMD EPYC).", "PBEsol single point with band energies, 2 runs (14 atoms, 7×7×7 k-mesh, bands at 47 k-points, spin-polarised): 25 to 33 s each on 16 vCPUs.", "PBEsol single point with band energies (14 atoms, 7×7×7 k-mesh, bands at 9 k-points, spin-polarised): 25 s on 4 vCPUs (AMD EPYC).", "Together these used 1.9 vCPU-hours."]}}